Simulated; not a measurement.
{"formula": "Cs3SrPb2F9", "space_group": "P-3m1", "property": "effective masses", "method": {"name": "r²SCAN without spin–orbit coupling or phonons, as the bare bands' conductivity masses, averaged over each edge's carriers at 300 K", "program": "The DFT code and BoltzTraP2 26.3.1", "known_error": "Without spin–orbit coupling, masses in compounds of Tl, Pb, Bi, Po or At can be far off, and in our tests on two lead chalcogenides were about four times the measured ones or more."}, "notes": ["A carrier's mass is the harmonic mean over directions.", "The distance to the next band is the least at one k-point, among the states within 0.1 eV of the edge.", "Spin–orbit coupling on its heavy atoms can change the masses markedly.", "Coordinates of k are in the reciprocal axes of the conventional cell.", "The remaining notes are on the crystal's structure and ground state.", "Without spin–orbit coupling, the gap in r²SCAN of a halide of Tl or Pb is typically about 10% too narrow.", "With spin–orbit coupling a gap in r²SCAN is usually too narrow, so it needn't be nearer the real one than the gap without."], "structure": {"cell": {"a": 6.804, "c": 8.334}, "sites": [["Cs", "1a", 0, 0, 0], ["Cs", "2d", "1/3", "2/3", 0.329], ["Sr", "1b", 0, 0, 0.5], ["Pb", "2d", "1/3", "2/3", 0.8297], ["F", "3e", 0.5, 0, 0], ["F", "6i", 0.1647, 0.8353, 0.6648]], "relaxed_in": "r²SCAN", "starting_structure": "a calculated one from the Alexandria database"}, "values": {"electron_mass_mₑ": 1.8, "electron_masses_by_direction_mₑ": {"in the ab plane": 2.0, "along c": 1.6}, "electron_density_of_states_mass_mₑ": 4.4, "effective_density_of_conduction_states_at_300_K_per_cm3": 2.4e+20, "conduction_bottom_at": "near k = (0.13, 0.01, 0.41)", "distance_to_the_next_conduction_band_eV": 0.0, "hole_mass_mₑ": 0.99, "hole_masses_by_direction_mₑ": {"in the ab plane": 0.88, "along c": 1.3}, "hole_density_of_states_mass_mₑ": 0.93, "effective_density_of_valence_states_at_300_K_per_cm3": 2.2e+19, "valence_top_at": "Γ", "distance_to_the_next_valence_band_eV": 1.93}, "ground_state": {"method": "r²SCAN", "program": "dft", "energy_above_hull_meV_per_atom": 16, "magnetic_order": "none"}, "run_times": {"this_property": ["r²SCAN single point with band energies, 3 runs (15 atoms, 36 k-points): from 10 s (bands at 1 k-point) to 24 s (bands at 24 k-points) on 4 vCPUs (Intel Xeon), summing to 53 s.", "r²SCAN single point with band energies, 4 runs (15 atoms, 36 k-points): from 19 s (bands at 132 k-points) to 46 s (bands at 249 k-points) on 16 vCPUs (Intel Xeon), summing to 1.8 min.", "BoltzTraP2, band interpolation and Boltzmann transport (15 atoms, 4 bands, 408 irreducible k-points): 7 s on 4 vCPUs (Intel Xeon).", "Together these used 33 vCPU-minutes."]}}